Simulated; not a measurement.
{"molecule": "SiH3(SH)", "what": "The cross section and rate for the ionisation of (sulfanyl)silane by electrons, with its polarisability, in the gas", "formula": "H4SSi", "ligands": {"SH": "sulfanyl"}, "about": "Each species is calculated as one molecule in vacuum, in its lowest form found. Molecules are chosen to fill series, and some have never been made.", "series": ["The ions of MH3(SH), in the gas", "The ions of Si(SH)X3, in the gas", "The ions of SiH3X, in the gas", "The ions of SiHₙ(SH), in the gas", "The ions of SiH₄₋ₙ(SH)ₙ, in the gas"], "method": {"structure": "The lowest form found of the neutral, a singlet, from starts that the learned potential OrbMol-v2 proposed. It was relaxed in ωB97X-D3(BJ), in PySCF.", "cross_section": "The binary-encounter-Bethe (BEB) model of Kim and Rudd (Phys. Rev. A 50, 3954), a formula with no fitted constant, on the binding and kinetic energies of Hartree–Fock orbitals from PySCF 2.15.1. Those are in def2-TZVP. The level with the largest share (96%) of the orbital that ωB97X-D3(BJ)'s ion lacks is moved to ωB97M-V's vertical ionisation energy, as is any that lies above that, and the others keep Hartree–Fock's energies, which are often too deep. The rates depend strongly on those levels, so they're rougher than the peak. It's the total over all the ions that a collision gives, but leaves out excitation followed by autoionisation. Orbitals of like energies are listed together. Atoms beyond Ne have that basis uncontracted, and SBKJC core potentials, after Huo and Kim (Chem. Phys. Lett. 319, 576). Ionisation from those cores is left out.", "on_G₀W₀'s_levels": "The same sum, on ωB97X-D3(BJ)'s orbitals in that basis, with their binding energies from PySCF's G₀W₀ (density-fitted, by analytic continuation), and with no level moved. Each estimates a band of the photoelectron spectrum, without spin–orbit coupling, though beyond about 20 eV a real band often breaks up into satellites. Levels that DFT puts deeper than 40 eV only keep DFT's energies, and are marked so. A level's make-up is Löwdin's, in the free atoms' orbitals.", "dipole_and_polarisability": "ωB97M-V without its VV10 term, in PySCF, with all electrons in x2c-TZVPPall and diffuse functions. The polarisability is the electronic part alone, from the dipole in small static fields."}, "checks_against_measurements": ["On 13 measured peak cross sections of main-group molecules (etchants, CO2 and halides of Si, Ga, Ge and Sn), BEB on Hartree–Fock's levels is off by a mean of 1.54 Å² (20.6%), and it misses the limits that were set beforehand (20% in values, 50% in their differences, and 85% of those with the right sign). Its mean signed error is -9.8%, and its largest is 3.71 Å². Its differences between related molecules are 38% off, and 10 of the 11 that are clearly not zero have the right sign. On those 13, BEB on G₀W₀'s levels is off by 22.7%, and misses the limits too. On 7 more (alcohols, oxides of nitrogen and C2H2), which are too few to judge, the two are off by 12.5% and 20.6%, or 16.1% and 19.5% with a rough value for SiMe4.", "The rates, and the cross sections away from the peak, aren't checked.", "On 240 measured photoelectron bands up to 20 eV, of 50 small closed-shell molecules with no metal (matched in order), G₀W₀ is off by a mean of 0.24 eV (1.6%) and at most 1.0 eV, which passes the limit of 3% that was set beforehand. On 58 measured first bands of closed shells, many with heavy atoms, G₀W₀ is off by a mean of 0.15 eV (1.3%) and at most 0.5 eV, which passes the limit of 3% that was set beforehand. Radicals' aren't checked.", "On 16 measured polarisabilities (of hydrides, halides, three metallocenes and OsO4), ωB97M-V is off by a mean of 0.31 Å³ (3.6%), which passes the limit of 6% that was set beforehand, as do its trends. It had no case like this one, so this counts as unchecked."], "vertical_ionisation_energy_eV": {"ωB97M-V": 9.95, "PBE0-D3(BJ)": 9.83, "r²SCAN-D4": 9.78, "B2GP-PLYP-D3(BJ)": 9.9, "CCSD(T)": 10.01}, "Hartree–Fock_orbitals_[binding_eV,kinetic_eV,electrons]": [[10.3, 18.3, 2, "moved to the ionisation energy"], [12.3, 18.0, 2], [13.3, 16.1, 2], [13.7, 14.2, 2], [15.3, 16.8, 2], [19.5, 10.4, 2], [26.5, 11.1, 2]], "BEB_cross_section_Å²": {"10 eV": 0.00862, "12 eV": 0.374, "15 eV": 1.42, "20 eV": 3.57, "30 eV": 6.35, "50 eV": 8.16, "70 eV": 8.25, "100 eV": 7.69, "200 eV": 5.7, "500 eV": 3.17, "1000 eV": 1.88}, "its_peak": {"eV": 62, "Å²": 8.3}, "BEB_rate_coefficient_for_Maxwellian_electrons_m³_per_s": {"kT = 2 eV": {"value": 2.3e-16, "with_the_methods'_highest_and_lowest_ionisation_energies": [2.2e-16, 2.5e-16]}, "kT = 3 eV": {"value": 1.9e-15, "with_the_methods'_highest_and_lowest_ionisation_energies": [1.9e-15, 2e-15]}, "kT = 5 eV": {"value": 1.3e-14, "with_the_methods'_highest_and_lowest_ionisation_energies": [1.2e-14, 1.3e-14]}, "kT = 10 eV": {"value": 6.3e-14, "with_the_methods'_highest_and_lowest_ionisation_energies": [6.3e-14, 6.5e-14]}}, "on_G₀W₀'s_levels": {"G₀W₀_levels_[binding_eV,kinetic_eV,electrons,make-up]": [[10.1, 18.6, 2, "88% S 3p"], [12.0, 18.0, 2, "65% S 3p"], [12.9, 16.1, 2, "53% H 1s, 32% Si 3p"], [13.2, 14.1, 2, "50% H 1s, 39% Si 3p"], [14.7, 16.9, 2, "45% S 3p, 30% H 1s"], [18.2, 10.5, 2, "42% Si 3s, 41% H 1s"], [23.1, 11.1, 2, "65% S 3s"]], "BEB_cross_section_Å²": {"12 eV": 0.337, "15 eV": 1.57, "20 eV": 3.89, "30 eV": 6.86, "50 eV": 8.7, "70 eV": 8.75, "100 eV": 8.12, "200 eV": 5.99, "500 eV": 3.31, "1000 eV": 1.96}, "its_peak": {"eV": 60, "Å²": 8.82}, "BEB_rate_coefficient_for_Maxwellian_electrons_m³_per_s": {"kT = 2 eV": 2.4e-16, "kT = 3 eV": 2e-15, "kT = 5 eV": 1.4e-14, "kT = 10 eV": 6.8e-14}, "agreement": "Its first level, at 10.08 eV, is 1% above ωB97M-V's vertical ionisation energy. Its peak is 6% above that on Hartree–Fock's levels, and its rate at kT = 3 eV is 7% above theirs."}, "in_ωB97M-V": {"dipole_moment_D": 0.97, "mean_polarisability_Å³": 7.55}, "atoms_in_ωB97X-D3(BJ)_Å": "Si 0.000 0.000 0.000; H -0.322 1.281 -0.666; H 0.162 0.212 1.457; H 1.261 -0.554 -0.546; S -1.655 -1.280 -0.419; H -1.159 -2.328 0.253", "run_times": ["ωB97X-D3(BJ) relaxations of a neutral species, with its vibrations, and its single points in four functionals and with spin–orbit coupling, and its ions at that structure, its Hartree–Fock orbitals and its dipole in small fields, in PySCF (6 atoms): 69 s on 4 vCPUs (AMD EPYC).", "ωB97X-D3(BJ) single points of a neutral and its cation, with the neutral's Hartree–Fock orbitals and G0W0 levels, in PySCF (6 atoms): 19 s on 4 vCPUs (Intel Xeon)."]}